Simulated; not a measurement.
{"formula": "BaCO3", "space_group": "Pmmn", "property": "Seebeck coefficient against doping and temperature", "of": {"carriers": "electrons"}, "method": {"name": "Boltzmann equation at a constant relaxation time, on r²SCAN's bands with spin–orbit coupling", "program": "The DFT code and BoltzTraP2 26.3.1", "known_error": "In our only tests with gaps over 1 eV in r²SCAN, on three oxides and TiCoSb, whose gaps reach 2.2 eV, it fell short of all 14 measured coefficients, typically by a third."}, "notes": ["BoltzTraP2 interpolated the bands from 360 k-points that symmetry leaves distinct, and misses further points near the edges by about 1 meV.", "Each mass is that of one parabolic band with as many electrons and the same conductivity or Seebeck coefficient.", "The values without an axis are for grains of all orientations side by side.", "While one sign of carrier conducts, the coefficient depends on how the relaxation time changes with energy, and not on its length. The second set of values has scattering in proportion to the density of states, which in doped crystals missed measurements by more, nearly always falling short, and sometimes had the wrong sign.", "Doping only moves the Fermi level in the static crystal's bands, which is crude at 10²¹ per cm³. Phonon drag and polarons are left out, and whether the crystal can be so doped or so heated isn't calculated.", "The remaining notes are on the crystal's structure and ground state.", "The gap in r²SCAN is typically 20 to 30% too narrow, by our tests."], "caution": "Some of these results are doubtful; see the notes after them.", "structure": {"origin_choice": 2, "cell": {"a": 5.188, "b": 5.539, "c": 4.627}, "sites": [["Ba", "2a", 0.25, 0.25, 0.1226], ["C", "2b", 0.25, 0.75, 0.4952], ["O", "2b", 0.25, 0.75, 0.216], ["O", "4e", 0.25, 0.5486, 0.6342]], "relaxed_in": "r²SCAN", "starting_structure": "a calculated one from the Materials Cloud three-dimensional crystals database, as copied in the data set Massive Atomic Diversity"}, "values": {"net_doping_per_cm3": [1e+18, 1e+19, 1e+20, 1e+21], "seebeck_coefficient_microvolt_per_K": {"300 K": [-755, -557, -361, -180], "600 K": [-832, -634, -436, -240], "900 K": [-862, -664, -465, -267]}, "seebeck_coefficient_with_scattering_by_density_of_states_microvolt_per_K": {"300 K": [-670, -473, -280, -130], "600 K": [-804, -606, -410, -226], "900 K": [-858, -660, -462, -269]}, "seebeck_coefficient_by_axis_microvolt_per_K": {"a": {"300 K": [-765, -567, -370, -184], "600 K": [-831, -632, -434, -236], "900 K": [-854, -656, -457, -258]}, "b": {"300 K": [-744, -546, -350, -167], "600 K": [-822, -624, -426, -231], "900 K": [-857, -659, -460, -263]}, "c": {"300 K": [-758, -560, -364, -188], "600 K": [-843, -645, -447, -251], "900 K": [-873, -674, -476, -277]}}, "conductivity_over_relaxation_time_1e18_per_ohm_m_s": {"300 K": [0.014, 0.14, 1.4, 13], "600 K": [0.012, 0.12, 1.2, 12], "900 K": [0.011, 0.11, 1.1, 11]}, "conductivity_over_relaxation_time_by_axis_1e18_per_ohm_m_s": {"a": {"300 K": [0.013, 0.13, 1.3, 13], "600 K": [0.011, 0.11, 1.1, 11], "900 K": [0.01, 0.1, 1.0, 10]}, "b": {"300 K": [0.015, 0.15, 1.5, 13], "600 K": [0.012, 0.12, 1.1, 11], "900 K": [0.01, 0.1, 1.0, 9.9]}, "c": {"300 K": [0.014, 0.14, 1.4, 13], "600 K": [0.013, 0.13, 1.3, 13], "900 K": [0.012, 0.12, 1.2, 12]}}, "fermi_level_above_the_conduction_band_bottom_eV": {"300 K": [-0.16, -0.1, -0.04, 0.04], "600 K": [-0.38, -0.26, -0.14, -0.01], "900 K": [-0.61, -0.43, -0.25, -0.06]}, "conductivity_mass_in_electron_masses": {"300 K": [2.0, 2.0, 2.0, 2.2], "600 K": [2.4, 2.4, 2.4, 2.4], "900 K": [2.6, 2.6, 2.6, 2.6]}, "seebeck_mass_in_electron_masses": {"300 K": [7.6, 7.6, 7.7, 8.0], "600 K": [6.9, 6.9, 6.9, 6.7], "900 K": [5.8, 5.8, 5.8, 5.6]}, "highest_power_factor_over_relaxation_time_1e10_W_per_m_K2_s": {"300 K": 42, "600 K": 67, "900 K": 76}, "doping_at_that_power_factor_per_cm3": {"300 K": 1e+21, "600 K": 1e+21, "900 K": 1e+21}, "seebeck_coefficient_at_that_power_factor_microvolt_per_K": {"300 K": -180, "600 K": -240, "900 K": -267}, "gap_of_these_bands_eV": 5.22}, "ground_state": {"method": "r²SCAN", "program": "dft", "energy_above_hull_meV_per_atom": 47, "magnetic_order": "none"}, "notes_on_the_results": {"notes": ["The bands have a gap of 5.22 eV, against a gap of 5.22 eV without spin–orbit coupling.", "Within 0.3 eV of their bottom, the conduction bands have minima at a point near k = (0.22, 0.36, 0) (4 valleys), at a point near k = (0.39, 0, 0.35) (2 valleys, 0.03 eV higher), at a point near k = (0.28, 0.5, 0) (2 valleys, 0.05 eV higher) and at the zone-boundary point k = (0, 0, 0.5) (one valley, 0.26 eV higher). Here k is in the reciprocal axes of the conventional cell. Valleys with a barrier of under 15 meV between them count as one.", "The highest power factor is sought among the dopings of 10¹⁷ to 10²¹ per cm³ that give the coefficient the carriers' own sign, and leave the Fermi level within 0.5 eV of the gap. At 300, 600 and 900 K it is still rising at one of those limits.", "The remaining notes are on the crystal's structure and ground state.", "The crystal lies 47 meV per atom above another structure of this formula, a measured one (COD 9013804) in space group Pnma."]}, "run_times": {"this_property": ["r²SCAN+SOC single point with band energies, 3 runs (10 atoms, 72 k-points): from 12 s (bands at 72 k-points) to 17 s (bands at 261 k-points) on 16 vCPUs (AMD EPYC), summing to 42 s.", "BoltzTraP2, band interpolation and Boltzmann transport (10 atoms, 8 bands, 360 irreducible k-points): 5 s on 4 vCPUs (AMD EPYC).", "BoltzTraP2, band interpolation and search for valleys (10 atoms, 8 bands, 360 irreducible k-points): 3 s on 4 vCPUs (AMD EPYC).", "Together these used 12 vCPU-minutes."]}}